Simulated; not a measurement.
{"material": "amorphous BTbO₃ on GaAs", "family": "amorphous insulators on silicon, germanium and other cubic channels", "design": {"channel": "GaAs", "host": "B", "guest": "Tb", "share": 0.5, "nitrogen": 0}, "what": "one periodic stack of amorphous BTbO₃ and GaAs(001), with two interfaces", "formula": "Ga48Tb28As40B28O96", "method": "A stack is periodic, with two abrupt interfaces on GaAs(001), and has no native oxide, interlayer, hydrogen or fixed charge. Both of the channel's faces end in Ga. The insulator has just enough extra anions to take the electrons of the faces' cut bonds. The insulator was melted and quenched between the faces by the learned potential PET-MAD, with every mass set to 25 u, under restraints that keep the channel whole, its back bonds free of anions, the anions apart and the film unpolarised. Then r²SCAN relaxed it for up to about eight steps at one k-point, with the channel's inner planes held, and lined up the two sides by the potentials at their atoms. The insulator's edges are medians over 6 cells of the glass alone, which PET-MAD quenched and r²SCAN relaxed. They are from PBE0 with 1/ε∞ of exact exchange, in one snapshot of PET-MAD's zero-point and 300 K vibrations. The channel's edges are HSE06's at r²SCAN's lattice, with the valence edge raised as spin–orbit coupling raises r²SCAN's. The code is our DFT code, but for the channel's lattice and spin–orbit shift and the glass's ε∞, which are VASP's.", "check_against_measurements": {"summary": "This method failed its check, against internal photoemission from one group on 12 channels and photoemission from seven groups on silicon. Between channels, a change in the insulator's conduction edge over the channel's valence edge was 0.68 eV off (root mean square), where 0.5 was allowed and predicting no change gives 0.70. A change of insulator was 0.69 eV off for electrons, against 0.64, and 0.87 for holes, against 0.92. Without silica, both were about twice as far off as predicting no change. Against internal photoemission, the conduction edges of insulators other than silica lay 0.5 eV too low on silicon, on average, and 0.5 eV too high on germanium. Barriers for holes were 0.7 eV too high on average, and Al₂O₃'s and HfO₂'s on silicon 0.9 to 2.3 eV too high. Nine of the alloy channels weren't compared, SiGe among them. The channel's gap, which the barrier for electrons subtracts, is unchecked, as are the density, the permittivity and the bonds.", "properties": {}}, "known_limit": "Where our DFT code holds a lanthanide's 4f shell in the core, it uses pslibrary's PAW files with an added f projector. That projector was set by agreement with VASP, so a repeat in VASP isn't wholly independent.", "caveats": ["The potential feels no long-range field, and it sets where the ions near the interface end up, and so the interface's dipole. Melting eight pairs again in r²SCAN moved their mean barriers by up to 0.7 eV, and the standard errors leave that out.", "A stack has a gap if r²SCAN gives it over 0.3 eV at its one k-point. The others are averaged in, and the mean is unsound if they are the majority.", "The learned potential treated Tb as Y. DFT has Tb with its 4f shell in the core, so the edges leave out any 4f levels.", "By our own rule, a cell is partly crystallised if its cations' strongest Bragg peak is over half a perfect crystal's. Glassy ones have 0.15 to 0.4 of it, and some lie between.", "The hybrid's gaps of these glasses can miss those of real films by about 2 eV either way. Silica's is 9.9 eV against a measured 8.9 (Afanas'ev and Stesmans, 2000)."], "this_stack": {"electron_barrier_ev": 3.263, "hole_barrier_ev": 2.661, "r2scan_gap_at_one_k_point_ev": 1.854}, "mean_of_all_stacks": {"electron_barrier_ev": 2.703, "hole_barrier_ev": 3.222, "percent_with_a_gap": 100.0}, "partly_crystallised": false, "strongest_bragg_peak_of_the_cations": 0.135, "mean_atom_of_the_channel_faces": {"bonds_to_insulator_anions": 1.938, "bonds_to_insulator_cations": 0.0, "bonds_along_the_face": 0.0, "share_with_under_four_bonds": 0.062}, "largest_force_left_ev_angstrom": 1.506, "quench_ps": 13.8, "structure_from_learned_potential": {"lattice_angstrom": [[11.336, 0.0, 0.0], [0.0, 11.336, 0.0], [0.0, 0.0, 32.279]], "sites_fractional": [["Ga", 0.9894, 0.9874, 0.4495], ["Ga", 0.2644, 0.2673, 0.4376], ["Ga", 0.9654, 0.4643, 0.4395], ["Ga", 0.2636, 0.7558, 0.4397], ["Ga", 0.5395, 0.0302, 0.4367], ["Ga", 0.7394, 0.237, 0.4266], ["Ga", 0.4894, 0.4821, 0.4385], ["Ga", 0.7785, 0.7888, 0.439], ["As", 0.1262, 0.3814, 0.396], ["As", 0.3785, 0.1259, 0.3969], ["As", 0.1275, 0.8799, 0.4005], ["As", 0.3801, 0.625, 0.3959], ["As", 0.619, 0.3777, 0.3908], ["As", 0.888, 0.1166, 0.3948], ["As", 0.6359, 0.8852, 0.393], ["As", 0.8789, 0.6286, 0.3991], ["Ga", 0.003, 0.2505, 0.3515], ["Ga", 0.2507, 0.0006, 0.3528], ["Ga", 0.0061, 0.7503, 0.3537], ["Ga", 0.2509, 0.5055, 0.351], ["Ga", 0.4954, 0.2488, 0.3499], ["Ga", 0.7571, 0.0047, 0.3494], ["Ga", 0.506, 0.7546, 0.3519], ["Ga", 0.7532, 0.5064, 0.3519], ["As", 0.125, 0.125, 0.3073], ["As", 0.375, 0.375, 0.3073], ["As", 0.125, 0.625, 0.3073], ["As", 0.375, 0.875, 0.3073], ["As", 0.625, 0.125, 0.3073], ["As", 0.875, 0.375, 0.3073], ["As", 0.625, 0.625, 0.3073], ["As", 0.875, 0.875, 0.3073], ["Ga", 0.0, 0.0, 0.2634], ["Ga", 0.25, 0.25, 0.2634], ["Ga", 0.0, 0.5, 0.2634], ["Ga", 0.25, 0.75, 0.2634], ["Ga", 0.5, 0.0, 0.2634], ["Ga", 0.75, 0.25, 0.2634], ["Ga", 0.5, 0.5, 0.2634], ["Ga", 0.75, 0.75, 0.2634], ["As", 0.125, 0.375, 0.2195], ["As", 0.375, 0.125, 0.2195], ["As", 0.125, 0.875, 0.2195], ["As", 0.375, 0.625, 0.2195], ["As", 0.625, 0.375, 0.2195], ["As", 0.875, 0.125, 0.2195], ["As", 0.625, 0.875, 0.2195], ["As", 0.875, 0.625, 0.2195], ["Ga", 0.0, 0.25, 0.1756], ["Ga", 0.25, 0.0, 0.1756], ["Ga", 0.0, 0.75, 0.1756], ["Ga", 0.25, 0.5, 0.1756], ["Ga", 0.5, 0.25, 0.1756], ["Ga", 0.75, 0.0, 0.1756], ["Ga", 0.5, 0.75, 0.1756], ["Ga", 0.75, 0.5, 0.1756], ["As", 0.125, 0.125, 0.1317], ["As", 0.375, 0.375, 0.1317], ["As", 0.125, 0.625, 0.1317], ["As", 0.375, 0.875, 0.1317], ["As", 0.625, 0.125, 0.1317], ["As", 0.875, 0.375, 0.1317], ["As", 0.625, 0.625, 0.1317], ["As", 0.875, 0.875, 0.1317], ["Ga", 0.9923, 0.0056, 0.0863], ["Ga", 0.2436, 0.2612, 0.0861], ["Ga", 0.998, 0.5107, 0.0859], ["Ga", 0.2498, 0.7477, 0.0909], ["Ga", 0.493, 0.01, 0.0894], ["Ga", 0.7515, 0.2457, 0.0846], ["Ga", 0.5106, 0.4892, 0.0883], ["Ga", 0.7509, 0.7517, 0.0885], ["As", 0.1379, 0.4047, 0.041], ["As", 0.3671, 0.1293, 0.0431], ["As", 0.1156, 0.8643, 0.0486], ["As", 0.3933, 0.6341, 0.0516], ["As", 0.6211, 0.3634, 0.0392], ["As", 0.8804, 0.131, 0.0345], ["As", 0.6364, 0.9003, 0.0491], ["As", 0.8668, 0.6351, 0.0411], ["Ga", 0.9996, 0.2948, 0.9979], ["Ga", 0.2592, 0.9702, 0.0101], ["Ga", 0.9938, 0.768, 0.995], ["Ga", 0.2849, 0.5432, 0.9985], ["Ga", 0.4978, 0.2252, 0.9926], ["Ga", 0.7153, 0.0246, 0.9923], ["Ga", 0.4997, 0.7815, 0.0138], ["Ga", 0.7736, 0.4722, 0.0004], ["O", 0.5418, 0.5456, 0.4875], ["O", 0.0023, 0.1549, 0.8238], ["Tb", 0.2194, 0.2089, 0.7478], ["O", 0.0631, 0.0626, 0.4931], ["B", 0.3639, 0.6514, 0.628], ["B", 0.1101, 0.1759, 0.9264], ["B", 0.5273, 0.9307, 0.5174], ["Tb", 0.6366, 0.6091, 0.6579], ["O", 0.0122, 0.8394, 0.7372], ["O", 0.3402, 0.8318, 0.8228], ["O", 0.7499, 0.6741, 0.6117], ["O", 0.1819, 0.9549, 0.9585], ["O", 0.614, 0.5545, 0.7271], ["O", 0.2419, 0.921, 0.8782], ["O", 0.7865, 0.47, 0.8031], ["B", 0.178, 0.462, 0.7072], ["O", 0.4207, 0.2518, 0.9438], ["Tb", 0.7742, 0.4247, 0.7362], ["O", 0.8406, 0.2892, 0.6925], ["O", 0.4545, 0.0973, 0.8573], ["O", 0.7141, 0.1208, 0.6884], ["B", 0.669, 0.6773, 0.8522], ["O", 0.8242, 0.5375, 0.6781], ["O", 0.3994, 0.6297, 0.5875], ["Tb", 0.9121, 0.5753, 0.6028], ["O", 0.6752, 0.2834, 0.6469], ["O", 0.6219, 0.137, 0.9673], ["O", 0.6362, 0.3009, 0.7576], ["Tb", 0.8399, 0.888, 0.8914], ["O", 0.266, 0.7209, 0.6314], ["O", 0.2567, 0.9058, 0.7007], ["O", 0.625, 0.6691, 0.5368], ["O", 0.332, 0.4187, 0.533], ["O", 0.5623, 0.7469, 0.9606], ["Tb", 0.1301, 0.415, 0.541], ["O", 0.3757, 0.8683, 0.9921], ["Tb", 0.4058, 0.5399, 0.725], ["B", 0.7309, 0.1215, 0.8335], ["Tb", 0.9526, 0.9985, 0.7831], ["O", 0.1238, 0.9597, 0.6484], ["O", 0.27, 0.39, 0.7226], ["O", 0.1112, 0.2528, 0.9586], ["O", 0.9764, 0.892, 0.9533], ["O", 0.2336, 0.0357, 0.7845], ["B", 0.2069, 0.9913, 0.6758], ["Tb", 0.6097, 0.3991, 0.8177], ["Tb", 0.7442, 0.8225, 0.5705], ["O", 0.2923, 0.4564, 0.8517], ["O", 0.2094, 0.6646, 0.9649], ["B", 0.371, 0.1344, 0.6896], ["O", 0.9559, 0.7192, 0.8763], ["Tb", 0.0789, 0.0157, 0.5825], ["O", 0.4163, 0.4539, 0.7939], ["B", 0.4062, 0.357, 0.5078], ["O", 0.6693, 0.6976, 0.4643], ["Tb", 0.2645, 0.1042, 0.845], ["O", 0.7082, 0.9024, 0.948], ["Tb", 0.2772, 0.7731, 0.557], ["O", 0.7975, 0.2858, 0.5187], ["O", 0.1465, 0.7633, 0.8415], ["O", 0.0534, 0.4291, 0.5989], ["B", 0.5955, 0.8525, 0.9412], ["B", 0.7491, 0.2293, 0.6764], ["B", 0.8815, 0.4082, 0.8202], ["O", 0.9737, 0.6747, 0.6613], ["B", 0.0349, 0.7261, 0.5509], ["O", 0.8206, 0.3961, 0.6102], ["O", 0.7671, 0.0869, 0.7947], ["O", 0.2864, 0.7417, 0.4921], ["O", 0.4193, 0.6779, 0.8904], ["B", 0.8624, 0.3501, 0.4939], ["O", 0.1045, 0.1964, 0.5481], ["Tb", 0.6319, 0.7421, 0.7578], ["Tb", 0.3672, 0.9142, 0.7558], ["B", 0.0273, 0.7888, 0.8532], ["O", 0.6425, 0.9504, 0.5255], ["O", 0.9831, 0.8989, 0.8422], ["O", 0.4347, 0.1803, 0.6603], ["O", 0.5142, 0.9052, 0.9164], ["O", 0.9364, 0.1434, 0.614], ["Tb", 0.6411, 0.1612, 0.5289], ["O", 0.8965, 0.3954, 0.9728], ["O", 0.0908, 0.8335, 0.5563], ["O", 0.6425, 0.1434, 0.459], ["O", 0.4252, 0.7076, 0.7586], ["O", 0.7099, 0.5967, 0.879], ["O", 0.432, 0.6084, 0.6602], ["O", 0.734, 0.1225, 0.5878], ["Tb", 0.3319, 0.8112, 0.9294], ["Tb", 0.547, 0.549, 0.9227], ["Tb", 0.3859, 0.6345, 0.8269], ["O", 0.4751, 0.0881, 0.5717], ["Tb", 0.5153, 0.5077, 0.5566], ["O", 0.8185, 0.8416, 0.766], ["O", 0.387, 0.3617, 0.4634], ["O", 0.2923, 0.2815, 0.8087], ["B", 0.6165, 0.6441, 0.4959], ["O", 0.2449, 0.11, 0.6823], ["O", 0.1857, 0.2021, 0.8954], ["Tb", 0.5451, 0.9303, 0.8477], ["O", 0.0359, 0.076, 0.9269], ["O", 0.8794, 0.9714, 0.5796], ["Tb", 0.5634, 0.2012, 0.8995], ["O", 0.7177, 0.5263, 0.952], ["O", 0.2047, 0.5834, 0.7095], ["O", 0.7176, 0.0362, 0.8654], ["O", 0.1721, 0.2487, 0.4833], ["O", 0.9625, 0.4258, 0.499], ["B", 0.7079, 0.3773, 0.6207], ["O", 0.5889, 0.6442, 0.8212], ["O", 0.4503, 0.8897, 0.549], ["O", 0.6386, 0.7801, 0.6911], ["O", 0.5335, 0.3901, 0.8817], ["O", 0.6342, 0.8969, 0.6287], ["O", 0.8772, 0.6733, 0.7288], ["B", 0.6054, 0.8803, 0.6699], ["O", 0.5106, 0.3167, 0.5229], ["B", 0.9056, 0.7875, 0.7439], ["O", 0.2828, 0.9809, 0.5754], ["O", 0.8815, 0.8808, 0.4666], ["O", 0.403, 0.1195, 0.731], ["O", 0.471, 0.9646, 0.482], ["B", 0.3985, 0.9963, 0.5668], ["O", 0.5514, 0.9315, 0.7797], ["Tb", 0.5803, 0.0894, 0.6329], ["O", 0.079, 0.4128, 0.6923], ["O", 0.9147, 0.7158, 0.5542], ["O", 0.1228, 0.5033, 0.9255], ["B", 0.9893, 0.2258, 0.7908], ["B", 0.33, 0.3934, 0.8178], ["B", 0.1139, 0.6033, 0.9472], ["O", 0.1048, 0.6256, 0.5493], ["O", 0.6163, 0.4505, 0.6101], ["O", 0.9156, 0.4187, 0.8593], ["B", 0.1128, 0.1661, 0.5074], ["O", 0.0266, 0.1779, 0.7529], ["O", 0.6956, 0.7961, 0.8562], ["Tb", 0.2743, 0.3761, 0.9158], ["Tb", 0.9815, 0.3135, 0.6445], ["B", 0.0667, 0.9735, 0.9471], ["O", 0.5416, 0.9656, 0.6902], ["Tb", 0.8863, 0.5319, 0.9107], ["B", 0.8947, 0.6299, 0.6889], ["O", 0.8385, 0.3541, 0.4505], ["O", 0.0029, 0.648, 0.9559], ["Tb", 0.1402, 0.7544, 0.6826], ["O", 0.6876, 0.231, 0.8433], ["Tb", 0.6122, 0.1079, 0.7454], ["B", 0.239, 0.8436, 0.8461], ["O", 0.3816, 0.4887, 0.9578], ["O", 0.9351, 0.3372, 0.7892], ["B", 0.8476, 0.0812, 0.5943]]}, "structure_after_r2scan": {"lattice_angstrom": [[11.336, 0.0, 0.0], [0.0, 11.336, 0.0], [0.0, 0.0, 32.279]], "sites_fractional": [["Ga", 0.9865, 0.9781, 0.4497], ["Ga", 0.2585, 0.2591, 0.4372], ["Ga", 0.9636, 0.4588, 0.4397], ["Ga", 0.2614, 0.7473, 0.4398], ["Ga", 0.535, 0.023, 0.4348], ["Ga", 0.7359, 0.2314, 0.4266], ["Ga", 0.4834, 0.4725, 0.4356], ["Ga", 0.7753, 0.7815, 0.4375], ["As", 0.1235, 0.3772, 0.3961], ["As", 0.3755, 0.1221, 0.3961], ["As", 0.1276, 0.8752, 0.4009], ["As", 0.3784, 0.6215, 0.395], ["As", 0.6186, 0.3724, 0.3899], ["As", 0.8871, 0.1125, 0.3957], ["As", 0.6353, 0.8813, 0.3918], ["As", 0.8795, 0.6237, 0.3986], ["Ga", 0.0001, 0.2474, 0.3517], ["Ga", 0.2484, 0.9973, 0.3527], ["Ga", 0.0052, 0.7485, 0.3537], ["Ga", 0.2483, 0.5027, 0.3509], ["Ga", 0.4931, 0.2457, 0.3494], ["Ga", 0.7563, 0.0035, 0.3494], ["Ga", 0.5045, 0.7525, 0.3516], ["Ga", 0.7523, 0.5044, 0.3518], ["As", 0.125, 0.125, 0.3073], ["As", 0.375, 0.375, 0.3073], ["As", 0.125, 0.625, 0.3073], ["As", 0.375, 0.875, 0.3073], ["As", 0.625, 0.125, 0.3073], ["As", 0.875, 0.375, 0.3073], ["As", 0.625, 0.625, 0.3073], ["As", 0.875, 0.875, 0.3073], ["Ga", 0.0, 0.0, 0.2634], ["Ga", 0.25, 0.25, 0.2634], ["Ga", 0.0, 0.5, 0.2634], ["Ga", 0.25, 0.75, 0.2634], ["Ga", 0.5, 0.0, 0.2634], ["Ga", 0.75, 0.25, 0.2634], ["Ga", 0.5, 0.5, 0.2634], ["Ga", 0.75, 0.75, 0.2634], ["As", 0.125, 0.375, 0.2195], ["As", 0.375, 0.125, 0.2195], ["As", 0.125, 0.875, 0.2195], ["As", 0.375, 0.625, 0.2195], ["As", 0.625, 0.375, 0.2195], ["As", 0.875, 0.125, 0.2195], ["As", 0.625, 0.875, 0.2195], ["As", 0.875, 0.625, 0.2195], ["Ga", 0.0, 0.25, 0.1756], ["Ga", 0.25, 0.0, 0.1756], ["Ga", 0.0, 0.75, 0.1756], ["Ga", 0.25, 0.5, 0.1756], ["Ga", 0.5, 0.25, 0.1756], ["Ga", 0.75, 0.0, 0.1756], ["Ga", 0.5, 0.75, 0.1756], ["Ga", 0.75, 0.5, 0.1756], ["As", 0.125, 0.125, 0.1317], ["As", 0.375, 0.375, 0.1317], ["As", 0.125, 0.625, 0.1317], ["As", 0.375, 0.875, 0.1317], ["As", 0.625, 0.125, 0.1317], ["As", 0.875, 0.375, 0.1317], ["As", 0.625, 0.625, 0.1317], ["As", 0.875, 0.875, 0.1317], ["Ga", 0.9936, 0.0045, 0.0865], ["Ga", 0.2441, 0.2589, 0.0865], ["Ga", 0.9996, 0.5067, 0.0855], ["Ga", 0.2527, 0.7448, 0.091], ["Ga", 0.4923, 0.0095, 0.0898], ["Ga", 0.7502, 0.2471, 0.0831], ["Ga", 0.5135, 0.4869, 0.0876], ["Ga", 0.7516, 0.7493, 0.089], ["As", 0.1389, 0.3969, 0.0399], ["As", 0.3647, 0.1262, 0.0434], ["As", 0.1189, 0.862, 0.05], ["As", 0.3939, 0.6292, 0.051], ["As", 0.6174, 0.362, 0.0357], ["As", 0.88, 0.1263, 0.0347], ["As", 0.6332, 0.8941, 0.0509], ["As", 0.8654, 0.6298, 0.0412], ["Ga", 1.0, 0.2844, 0.997], ["Ga", 0.2587, 0.9674, 0.0094], ["Ga", 0.9996, 0.7577, 0.9996], ["Ga", 0.2953, 0.523, 0.9988], ["Ga", 0.4867, 0.2132, 0.9891], ["Ga", 0.7126, 0.0178, 0.996], ["Ga", 0.4972, 0.7793, 0.0136], ["Ga", 0.7711, 0.4742, 0.9969], ["O", 0.5389, 0.5335, 0.4843], ["O", 0.8985, 0.1248, 0.8285], ["Tb", 0.2063, 0.1812, 0.7548], ["O", 0.06, 0.0501, 0.4943], ["B", 0.3596, 0.6242, 0.6276], ["B", 0.0948, 0.1584, 0.9224], ["B", 0.5187, 0.9169, 0.5135], ["Tb", 0.6244, 0.5784, 0.6535], ["O", 0.9943, 0.8041, 0.7369], ["O", 0.3122, 0.7867, 0.82], ["O", 0.737, 0.6484, 0.6074], ["O", 0.1778, 0.9646, 0.9592], ["O", 0.605, 0.5304, 0.7238], ["O", 0.2392, 0.8884, 0.8784], ["O", 0.786, 0.4482, 0.8009], ["B", 0.1696, 0.4275, 0.711], ["O", 0.4081, 0.2053, 0.9393], ["Tb", 0.76, 0.404, 0.7346], ["O", 0.8387, 0.2605, 0.6944], ["O", 0.4789, 0.0667, 0.8513], ["O", 0.7049, 0.0973, 0.6886], ["B", 0.6458, 0.6733, 0.8531], ["O", 0.8157, 0.5059, 0.6724], ["O", 0.4084, 0.618, 0.5881], ["Tb", 0.904, 0.551, 0.5976], ["O", 0.6719, 0.2657, 0.6494], ["O", 0.6218, 0.1294, 0.9703], ["O", 0.632, 0.2765, 0.7592], ["Tb", 0.845, 0.8707, 0.9016], ["O", 0.2581, 0.6889, 0.6306], ["O", 0.2369, 0.8802, 0.703], ["O", 0.6248, 0.6572, 0.5322], ["O", 0.3316, 0.4096, 0.5316], ["O", 0.5519, 0.7439, 0.9595], ["Tb", 0.1298, 0.3973, 0.5411], ["O", 0.3771, 0.8699, 0.9913], ["Tb", 0.3984, 0.5061, 0.7255], ["B", 0.7678, 0.1077, 0.8384], ["Tb", 0.9159, 0.9537, 0.7837], ["O", 0.1146, 0.9334, 0.6476], ["O", 0.2607, 0.3611, 0.7293], ["O", 0.0999, 0.2409, 0.9534], ["O", 0.9775, 0.8813, 0.9588], ["O", 0.2344, 0.0146, 0.7918], ["B", 0.1917, 0.9659, 0.677], ["Tb", 0.6148, 0.3679, 0.8235], ["Tb", 0.735, 0.8057, 0.5676], ["O", 0.3015, 0.4319, 0.8545], ["O", 0.2313, 0.6474, 0.964], ["B", 0.3535, 0.1124, 0.6913], ["O", 0.949, 0.6972, 0.8836], ["Tb", 0.0719, 0.9973, 0.5816], ["O", 0.4249, 0.4278, 0.7966], ["B", 0.4033, 0.3471, 0.5057], ["O", 0.6623, 0.6855, 0.459], ["Tb", 0.2891, 0.074, 0.8507], ["O", 0.7046, 0.895, 0.9531], ["Tb", 0.2727, 0.754, 0.5571], ["O", 0.7956, 0.271, 0.5163], ["O", 0.1254, 0.736, 0.8443], ["O", 0.0504, 0.4092, 0.5994], ["B", 0.5956, 0.8468, 0.9403], ["B", 0.7448, 0.205, 0.678], ["B", 0.8796, 0.3921, 0.8204], ["O", 0.965, 0.6459, 0.6579], ["B", 0.0273, 0.7094, 0.5504], ["O", 0.8177, 0.3655, 0.6075], ["O", 0.7258, 0.0291, 0.7954], ["O", 0.2744, 0.7167, 0.4919], ["O", 0.4173, 0.6482, 0.8938], ["B", 0.8608, 0.3394, 0.4927], ["O", 0.104, 0.1823, 0.5492], ["Tb", 0.6101, 0.723, 0.7501], ["Tb", 0.3472, 0.8829, 0.7591], ["B", 0.0118, 0.7626, 0.8563], ["O", 0.6336, 0.9381, 0.5219], ["O", 0.961, 0.8671, 0.8424], ["O", 0.42, 0.1617, 0.663], ["O", 0.5262, 0.8991, 0.9114], ["O", 0.9295, 0.1193, 0.615], ["Tb", 0.637, 0.1482, 0.5273], ["O", 0.8965, 0.389, 0.9737], ["O", 0.0855, 0.8153, 0.5554], ["O", 0.6377, 0.1352, 0.4574], ["O", 0.4141, 0.6765, 0.7564], ["O", 0.6336, 0.5563, 0.8613], ["O", 0.4198, 0.572, 0.6598], ["O", 0.7278, 0.1079, 0.5876], ["Tb", 0.3494, 0.7965, 0.928], ["Tb", 0.5464, 0.5188, 0.9228], ["Tb", 0.3979, 0.6123, 0.8291], ["O", 0.4661, 0.0711, 0.57], ["Tb", 0.5172, 0.4948, 0.5535], ["O", 0.7991, 0.7994, 0.7633], ["O", 0.3821, 0.3535, 0.4616], ["O", 0.2994, 0.2556, 0.8124], ["B", 0.6131, 0.6323, 0.4914], ["O", 0.2284, 0.085, 0.6839], ["O", 0.1686, 0.1774, 0.8903], ["Tb", 0.5977, 0.9178, 0.8378], ["O", 0.0187, 0.0599, 0.9258], ["O", 0.8711, 0.9547, 0.5772], ["Tb", 0.577, 0.1598, 0.9005], ["O", 0.7327, 0.5334, 0.9456], ["O", 0.193, 0.549, 0.7096], ["O", 0.7457, 0.0199, 0.8717], ["O", 0.1701, 0.2361, 0.484], ["O", 0.9609, 0.4134, 0.4996], ["B", 0.7056, 0.3491, 0.6189], ["O", 0.5767, 0.7143, 0.8203], ["O", 0.4418, 0.8742, 0.545], ["O", 0.6179, 0.755, 0.6826], ["O", 0.5409, 0.3495, 0.8878], ["O", 0.6263, 0.8829, 0.623], ["O", 0.8634, 0.6367, 0.7247], ["B", 0.5913, 0.8601, 0.6631], ["O", 0.5071, 0.3036, 0.5202], ["B", 0.89, 0.7481, 0.7417], ["O", 0.2777, 0.9592, 0.5758], ["O", 0.876, 0.8737, 0.466], ["O", 0.3849, 0.0939, 0.7324], ["O", 0.4622, 0.9499, 0.4781], ["B", 0.3916, 0.9778, 0.5649], ["O", 0.5344, 0.906, 0.7714], ["Tb", 0.5681, 0.076, 0.6317], ["O", 0.0738, 0.3705, 0.6967], ["O", 0.9067, 0.7009, 0.5519], ["O", 0.1271, 0.4907, 0.9277], ["B", 0.951, 0.1927, 0.7971], ["B", 0.3382, 0.3678, 0.8208], ["B", 0.1298, 0.5926, 0.9496], ["O", 0.0942, 0.6065, 0.5509], ["O", 0.6134, 0.4177, 0.6055], ["O", 0.9108, 0.4113, 0.8595], ["B", 0.1109, 0.1532, 0.5082], ["O", 0.0156, 0.131, 0.7684], ["O", 0.7057, 0.7587, 0.8742], ["Tb", 0.2701, 0.3457, 0.9168], ["Tb", 0.9766, 0.2902, 0.6438], ["B", 0.0614, 0.9673, 0.9495], ["O", 0.5293, 0.9451, 0.684], ["Tb", 0.9153, 0.514, 0.9148], ["B", 0.885, 0.5979, 0.6844], ["O", 0.8359, 0.3507, 0.4498], ["O", 0.0224, 0.639, 0.9613], ["Tb", 0.1327, 0.7211, 0.6819], ["O", 0.7027, 0.2096, 0.8461], ["Tb", 0.5916, 0.0849, 0.744], ["B", 0.2226, 0.8091, 0.8468], ["O", 0.3857, 0.4465, 0.9611], ["O", 0.9372, 0.3118, 0.7934], ["B", 0.8397, 0.0622, 0.5937]]}, "definitions": "The barrier for holes is the channel's valence edge less the insulator's, and that for electrons is the insulator's conduction edge less the channel's. By our own rule, the glass's valence edge passes over one filled level for every 20 anions, which in oxides usually puts it 0.2 to 0.7 eV under the highest, and with nitrogen can put it further. Its conduction edge passes over up to as many empty levels that are spread over fewer than ten atoms.", "run_times": ["r²SCAN and HSE06 on the channel's crystal in our DFT code (8 atoms): 46 s on 16 vCPUs (Intel Xeon).", "melt, quench and vibrations of the glass with PET-MAD, 6 runs (110 atoms): 1,417 to 1,731 s each on 4 vCPUs (Intel Xeon).", "r²SCAN relaxation of the glass in our DFT code, 6 runs (110 atoms): 133 to 554 s each on 16 vCPUs (AMD EPYC, Intel Xeon).", "levels of the glass in our DFT code, once with HSE06 and twice with dielectric-dependent PBE0, 6 runs (110 atoms): 217 to 412 s each on 16 vCPUs (AMD EPYC).", "melt and quench of the insulator on the channel with PET-MAD, 10 runs (240 atoms): 623 to 1,440 s each on 16 vCPUs (AMD EPYC, Intel Xeon).", "r²SCAN relaxation of the stack in our DFT code, 10 runs (240 atoms): 239 to 449 s each on 16 vCPUs (AMD EPYC)."]}